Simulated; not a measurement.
{"formula": "SrCaZr2O6", "space_group": "Cmmm", "property": "band gap", "method": {"name": "HSE06, without phonons or spin–orbit coupling, but for the values that name the coupling", "program": "dft", "known_error": "In our tests on crystals other than halides to which it gave 4 to 6 eV, HSE06 missed 14 measured band gaps by 0.4 eV on average, nearly always too narrow, and 28 edges of absorption by as much, either way."}, "notes": ["Coordinates of k are in the reciprocal axes of the conventional cell."], "values": {"band_gap_eV": 4.81, "gap_type": "indirect", "valence_top_at": "zone-boundary point k = (0, 0, 0.5)", "conduction_bottom_at": "Γ", "least_direct_gap_eV": 4.96, "least_direct_gap_at": "Γ", "band_gap_with_spin_orbit_eV": 4.79}, "structure": {"cell": {"a": 8.048, "b": 8.118, "c": 4.16}, "sites": [["Sr", "2a", 0, 0, 0], ["Ca", "2b", 0.5, 0, 0], ["Zr", "4f", 0.25, 0.25, 0.5], ["O", "4e", 0.25, 0.25, 0], ["O", "4h", 0.3187, 0, 0.5], ["O", "4j", 0, 0.1853, 0.5]], "relaxed_in": "r²SCAN", "starting_structure": "a calculated one from the Alexandria database"}, "ground_state": {"method": "r²SCAN", "program": "dft", "energy_above_hull_meV_per_atom": 56, "band_gap_eV": 3.84, "magnetic_order": "none"}, "notes_on_the_results": {"notes": ["The gap with spin–orbit coupling is HSE06's, less the 0.02 eV that the coupling takes from the gap in r²SCAN on this structure."]}, "run_times": {"this_property": ["HSE06 single point with band energies (10 atoms, 54 k-points, bands at 5 k-points): 11 s on 16 vCPUs (AMD EPYC).", "r²SCAN+SOC single point with band energies (10 atoms, 64 k-points, with a search for the band edges over many further k-points): 10 s on 16 vCPUs (AMD EPYC).", "Together these used 5.6 vCPU-minutes.", "Of these, the runs added for a study of the band edges with spin–orbit coupling (methods run: r²SCAN+SOC) used 2.7 vCPU-minutes.", "A calculation may also rest on runs that weren't added for it."]}}